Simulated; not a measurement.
{"formula": "GaAlP2", "space_group": "I-42d", "property": "self-trapping of a carrier as a small polaron", "of": {"carrier": "electron"}, "method": {"name": "r²SCAN supercell at one k-point, searched from several distortions in PBEsol, with the carrier's self-interaction avoided by taking its energy from an orbital of the distorted, neutral cell and its forces from a run with a twentieth of it", "program": "VASP 6.6.1, with our DFT code for the permittivities", "known_error": "In 34 cases in oxides and halides, of which only three were free holes, it agreed with measurement on whether a carrier traps itself."}, "notes": ["A starting distortion around a single atom was calculated for Ga and Al, and for no other element.", "The remaining notes are on the crystal's structure and ground state.", "The gap in r²SCAN is typically 20 to 30% too narrow, by our tests."], "caution": "Some of these results are doubtful; see the notes after them.", "values": {"trapping_energy_eV": 0.0}, "structure": {"cell": {"a": 5.465, "c": 10.935}, "sites": [["Ga", "4a", 0, 0, 0], ["Al", "4b", 0, 0, 0.5], ["P", "8d", 0.2496, 0.25, 0.125]], "relaxed_in": "r²SCAN", "starting_structure": "a calculated one from the Alexandria database"}, "ground_state": {"method": "r²SCAN", "program": "our DFT code", "energy_above_hull_meV_per_atom": 4, "magnetic_order": "none"}, "notes_on_the_results": {"notes": ["The supercell has 48 atoms, and its images lie 10.2 Å apart. In that cell, at one mean-value k-point, away from Γ, VASP relaxed three starting distortions with PBEsol, in which none bound the electron, and then the likeliest of them with r²SCAN. In r²SCAN, at that k-point, the undistorted cell's lowest empty orbital is 55% on Ga, 25% on Al and 19% on P, counting only what lies within spheres about the atoms, which would miss much of it if it is s-like.", "No self-trapped electron was found. From the likeliest starting structure it spread too far to count as localised in both functionals, even when the forces that it exerts on the atoms were artificially increased. So the trapping energy is given as 0. A large polaron, wider than the cell, isn't ruled out.", "Another form of this crystal is 1 meV per atom lower, so this one may be unstable to a distortion that this supercell can't hold."]}, "run_times": {"this_property": ["Our DFT code, r²SCAN single point (8 atoms, 75 k-points): 6 s on 4 vCPUs (AMD EPYC).", "Our DFT code, r²SCAN DFPT Γ-point phonons, permittivity and Born charges with their ground state (8 atoms, 5×5×5 k-mesh, further k-points of its own for the field's response): 27 s on 16 vCPUs (AMD EPYC)."]}}